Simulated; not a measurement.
{"formula": "La6Rh2In", "space_group": "C2/m", "property": "electric field gradients and quadrupole couplings", "method": {"name": "r²SCAN", "program": "dft", "known_error": "In our tests on 74 crystals, 83 quadrupole couplings of various elements lay typically 10% from the measured ones, and within 25% four times in five, though small ones can be far off."}, "notes": ["The gradients are for atoms at rest. Vzz is the tensor's principal value of largest size. A coupling is the size of eQVzz/h, for the isotope's tabulated quadrupole moment Q (Stone, IAEA, INDC(NDS)-0833, 2021). A site's number counts its element's sites in the structure's order.", "Spin–orbit coupling is left out, which can move the gradients at and beside In. In our tests it moved some heavy elements' by next to nothing, and Bi's in Bi₂Se₃ by over half.", "At La1, La2, La3 and Rh, a coarser mesh of k-points may change the gradient by up to a quarter, or by 0.04 × 10²¹ V/m² where it is small."], "caution": "Some of these results are doubtful; see the notes after them.", "structure": {"cell": {"a": 11.089, "b": 5.153, "c": 9.409, "beta": 96.36}, "sites": [["La", "4i", 0.0856, 0, 0.3616], ["La", "4i", 0.3012, 0, 0.8887], ["La", "4i", 0.3937, 0, 0.3288], ["Rh", "4i", 0.2583, 0, 0.6177], ["In", "2a", 0, 0, 0]], "relaxed_in": "r²SCAN", "starting_structure": "a calculated one from the Alexandria database"}, "values": {"sites": {"La1": {"Vzz_1e21_V_per_m2": -12.4, "asymmetry": 0.49, "isotope": "139La", "quadrupole_coupling_size_MHz": 62.0, "highest_NQR_line_MHz": 12.9}, "La2": {"Vzz_1e21_V_per_m2": -11.5, "asymmetry": 0.99, "isotope": "139La", "quadrupole_coupling_size_MHz": 57.1, "highest_NQR_line_MHz": 11.0}, "La3": {"Vzz_1e21_V_per_m2": -7.69, "asymmetry": 0.39, "isotope": "139La", "quadrupole_coupling_size_MHz": 38.3, "highest_NQR_line_MHz": 8.08}, "Rh": {"Vzz_1e21_V_per_m2": 16.6, "asymmetry": 0.33}, "In": {"Vzz_1e21_V_per_m2": -2.08, "asymmetry": 0.57, "Vzz_axis": "at 35° to its shortest bond (to La)", "isotope": "115In", "quadrupole_coupling_size_MHz": 38.9, "highest_NQR_line_MHz": 6.31}}}, "ground_state": {"method": "r²SCAN", "program": "dft", "energy_above_hull_meV_per_atom": 60, "magnetic_order": "none"}, "notes_on_the_results": {"notes": ["By Löwdin's projections, In's p orbital along the axis of Vzz holds 0.79 electrons, and the two across it 0.81 each on average. These counts move charge from anions to cations, so they compare only between sites with like neighbours, and to about 0.03 electron. In our tests an imbalance of under 0.2 electron followed the gradient poorly.", "Where the asymmetry is near 1, Vzz's sign and axis say little."]}, "run_times": {"this_property": ["r²SCAN single point with electric field gradients, 2 runs (9 atoms): 25 s (784 k-points) and 37 s (1,512 k-points) on 16 vCPUs (AMD EPYC).", "r²SCAN single point (9 atoms, 360 k-points): 16 s on 16 vCPUs (AMD EPYC).", "Together these used 21 vCPU-minutes."]}}